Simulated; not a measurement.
{"formula": "Cs4SrSn3Br12", "space_group": "Im-3m", "property": "relaxed structure and formation energy", "method": {"name": "r²SCAN+rVV10", "program": "dft"}, "notes": ["A learned potential took the relaxation's first steps, and DFT finished it. No distortion of lower symmetry was looked for, except any that an order of spins or orbitals brings, so the crystal may be unstable against one.", "The values with spin–orbit coupling rest on a further run, with no atom moved. All the others leave it out.", "The hull is built from a list of measured and predicted phases of these elements, in the same method. Most of those were relaxed by a learned potential and then loosely by DFT, which in a few left the potential's cell as it was.", "A label such as Br1 counts that element's sites, in the structure's order.", "Our list of phases has no other structure of this formula, so none was compared.", "The gap of a halide in r²SCAN+rVV10 is typically 25 to 35% too narrow, by our tests.", "With spin–orbit coupling a gap in r²SCAN+rVV10 is usually too narrow, so it needn't be nearer the real one than the gap without."], "caution": "Some of these results are doubtful; see the notes after them.", "values": {"formation_energy_eV_per_atom": -1.565, "energy_above_hull_meV_per_atom": 28, "cohesive_energy_eV_per_atom": 3.23, "band_gap_eV": 1.67, "density_g_per_cm3": 4.07, "volume_Å3_per_atom": 39.45, "magnetic_order": "none", "formation_energy_with_spin_orbit_eV_per_atom": -1.559, "band_gap_with_spin_orbit_eV": 1.4, "dimensions_of_bonding": 3, "is_polar": false, "nearest_neighbours_Å": {"Sn–Br": 2.88, "Sr–Br": 2.94, "Cs–Br": 4.12}, "neighbours": {"Cs": "12 Br at 4.12 Å [CsBr₁₂ cuboctahedron]", "Sr": "6 Br at 2.94 Å [SrBr₆ octahedron]", "Sn": "6 Br (2 at 2.88 and 4 at 2.91 Å) [SnBr₆ octahedron]", "Br1": "2 Sn at 2.91 Å (180° apart) and 4 Cs at 4.12 Å", "Br2": "1 Sn at 2.88 Å, 1 Sr at 2.94 Å and 4 Cs at 4.12 Å"}, "lowest_mixture_of_other_formulas": [{"formula": "CsSn2Br5", "space_group": "I4/mcm", "share_of_atoms": 0.486, "formation_energy_eV_per_atom": -1.18, "structure_is_from": "the Materials Project"}, {"formula": "Cs4SnBr6", "space_group": "R-3c", "share_of_atoms": 0.314, "formation_energy_eV_per_atom": -1.741, "structure_is_by_analogy": true}, {"formula": "CsSr2Br5", "space_group": "P2_1/c", "share_of_atoms": 0.2, "formation_energy_eV_per_atom": -2.363, "structure_is_by_analogy": true}], "energy_above_that_mixture_meV_per_atom": 28}, "structure": {"cell": {"a": 11.642}, "sites": [["Cs", "8c", 0.25, 0.25, 0.25], ["Sr", "2a", 0, 0, 0], ["Sn", "6b", 0, 0.5, 0.5], ["Br", "12d", 0.25, 0, 0.5], ["Br", "12e", 0.2524, 0, 0]], "relaxed_in": "r²SCAN+rVV10", "before_relaxation": {"source": "a calculated one from the Alexandria database", "space_group": "Im-3m", "cell": {"a": 11.867}, "sites": [["Cs", "8c", 0.25, 0.25, 0.25], ["Sr", "2a", 0, 0, 0], ["Sn", "6b", 0, 0.5, 0.5], ["Br", "12d", 0.25, 0, 0.5], ["Br", "12e", 0.2524, 0, 0]]}}, "notes_on_the_results": {"notes": ["Through its 6 Br, Sr shares corners with 6 Sn. Through its 6 Br, Sn shares corners with 2 Sr and 4 Sn (Sn–Br–Sn 180°). That count leaves out Cs.", "The formation energy is relative to bcc Cs, fcc Sr (ferromagnetic in r²SCAN+rVV10, unlike the real metal; the moments lower that metal by about 8 meV per Sr atom), grey Sn and solid Br₂.", "No moments survive from a start with parallel spins.", "Whether the band gap is direct is left open, since the calculated cell is nearly 4 copies of a smaller one, whose bands it folds together."], "on_the_method": {"known_error": "On compounds with a large volume per atom in our tests, it missed measured formation enthalpies by 0.06 eV per atom and volumes by 1.7% on average. Its competing phases and elements may have used any of our builds. Put on one zero, their energies agreed within 0.13 meV per atom in nine of ten, but about one magnetic run in fifty ended in another state."}}, "run_times": {"relaxation_and_ground_state": ["The learned potential PET-MAD, first guess at the structure, which DFT may not use (20 atoms): 10 s on 4 vCPUs (Intel Xeon).", "r²SCAN+rVV10 single point, 2 runs (20 atoms): 14 s (2×2×2 k-mesh) and 30 s (3×3×3 k-mesh, spin-polarised) on 4 vCPUs (Intel Xeon).", "r²SCAN+rVV10 relaxation, 2 runs (20 atoms): 11 s (4×4×4 k-mesh, 2 steps) and 12 s (3×3×3 k-mesh, 5 steps) on 16 vCPUs (Intel Xeon).", "r²SCAN+rVV10 single point with band energies (20 atoms, 3×3×3 k-mesh, bands at 8 k-points): 9 s on 16 vCPUs (Intel Xeon).", "r²SCAN+rVV10 single point with band energies (20 atoms, 3×3×3 k-mesh, bands at 2 k-points): 20 s on 4 vCPUs (Intel Xeon).", "r²SCAN+rVV10+SOC single point with band energies, 2 runs (20 atoms, 2×2×2 k-mesh): 12 s (bands at 4 k-points) and 21 s (with a search for the band edges over many further k-points) on 16 vCPUs (Intel Xeon).", "Together these used 22 vCPU-minutes."]}}